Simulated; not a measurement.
{"formula": "HgZnTe2", "space_group": "R3m", "property": "effective masses", "method": {"name": "r²SCAN+rVV10 without spin–orbit coupling or phonons, as the bare bands' conductivity masses, averaged over each edge's carriers at 300 K", "program": "The DFT code and BoltzTraP2 26.3.1", "known_error": "In our tests against HSE06 with spin–orbit coupling, r²SCAN's mean masses were 8% off for the electrons of 12 semiconductors and 13% off for the holes of nine, which were mostly too light."}, "notes": ["A carrier's mass is the harmonic mean over directions.", "The distance to the next band is the least at one k-point, among the states within 0.1 eV of the edge.", "Spin–orbit coupling on its heavy atoms can change the masses markedly.", "Spin–orbit coupling splits a degenerate valence top, and can make the holes' density-of-states mass lighter.", "The remaining notes are on the crystal's structure and ground state.", "The ground state's two gaps alone don't show whether spin–orbit coupling has inverted the bands.", "With spin–orbit coupling a gap in r²SCAN+rVV10 is usually too narrow, unless the bands are inverted, so it needn't be nearer the real one than the gap without."], "caution": "The crystal's structure or ground state is in some doubt; see the notes after the results.", "values": {"electron_mass_mₑ": 0.05, "electron_masses_by_direction_mₑ": {"in the ab plane": 0.045, "along c": 0.065}, "electron_density_of_states_mass_mₑ": 0.045, "effective_density_of_conduction_states_at_300_K_per_cm3": 2.4e+17, "conduction_bottom_at": "Γ", "distance_to_the_next_conduction_band_eV": 1.07, "hole_mass_mₑ": 0.41, "hole_masses_by_direction_mₑ": {"in the ab plane": 0.31, "along c": 1.2}, "hole_density_of_states_mass_mₑ": 0.99, "effective_density_of_valence_states_at_300_K_per_cm3": 2.5e+19, "valence_top_at": "Γ", "distance_to_the_next_valence_band_eV": 0.0}, "structure": {"cell": {"a": 4.449, "c": 21.911}, "sites": [["Hg", "3a", 0, 0, 0], ["Zn", "3a", 0, 0, 0.4967], ["Te", "3a", 0, 0, 0.1277], ["Te", "3a", 0, 0, 0.6167]], "relaxed_in": "r²SCAN+rVV10", "starting_structure": "a calculated one from the Alexandria database"}, "ground_state": {"method": "r²SCAN+rVV10", "program": "dft", "energy_above_hull_meV_per_atom": 22, "magnetic_order": "none"}, "notes_on_the_results": {"notes": ["Two bands meet at the valence top, to within 5 meV.", "The remaining notes are on the crystal's structure and ground state.", "Another structure of this formula, one built by analogy in space group I-42d, lies 19 meV per atom below the crystal.", "In r²SCAN+rVV10, a gap as narrow as this crystal's is often half the real one, or less."]}, "run_times": {"this_property": ["r²SCAN+rVV10 single point with band energies, 4 runs (4 atoms, 196 k-points): from 11 s (bands at 58 k-points) to 18 s (bands at 252 k-points) on 4 vCPUs (AMD EPYC), summing to 62 s.", "r²SCAN+rVV10 single point with band energies, 2 runs (4 atoms, 196 k-points, bands at 320 k-points): 7 to 9 s each on 16 vCPUs (AMD EPYC).", "BoltzTraP2, band interpolation and Boltzmann transport (4 atoms, 4 bands, 668 irreducible k-points): 27 s on 4 vCPUs (Intel Xeon).", "Together these used 10 vCPU-minutes."]}}